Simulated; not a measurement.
{"property": "core-level binding energies and their shifts (XPS)", "surface": "bare Cu(111)", "species": "LaCp3 (tris(cyclopentadienyl)lanthanum), adsorbed whole. Its La is bonded to 1 Cu of the surface.", "structure_from": "r²SCAN+rVV10 in our DFT code relaxed it, after a search with a learned potential. It's the lowest structure found in which the adsorbate stays whole, but the search also met a lower product of a reaction. In that functional it lies at -1.28 eV from the clean slab and the free adsorbate.", "series": ["Core levels after adsorption of the compounds MCp3 on bare Cu(111), changing the central atom M", "Core levels after adsorption of LaCp3 on the metals, nitrides and oxides that meet in selective deposition, changing the surface"], "slab": "The slab was cut from the bulk crystal, with 4 atomic layers. The lowest 2 are held at the bulk's places. Here its cell has 64 Cu, La, 15 C and 15 H in all, on 0.88 nm², which makes 1.14 of the added species per nm².", "definition": "A binding energy is the energy that takes one electron out of that atom's core shell, with the other electrons relaxed and the nuclei held, as in the main line of an X-ray photoelectron spectrum (XPS). It counts from the Fermi level. For a shift from a gas, the clean face's work function is added. A shift is this line less the other, so that a positive one is a higher binding energy. Its initial-state part is the change in the depth of the shell's Kohn–Sham level without a hole, and its final-state part is the rest, which is negative where the hole is better screened. Satellites, multiplets and vibrations are left out.", "method": "Plane-wave PAW DFT in VASP 6.6.1, in r²SCAN, RPBE and PBEsol, all on that one structure, with a cutoff of 450 eV, real-space projectors, Gaussian smearing of 0.15 eV, a shifted 4×4 mesh, and the Coulomb kernel cut off across the vacuum. The PAW files are Cu, La, C and H. Each energy is the difference of two self-consistent total energies, with and without the hole (ΔSCF). The hole is spherical and has no spin, and the rest of the core is frozen. The runs have no spin. The electron goes to the Fermi level. Our own classical correction, for a charge and its mirror image with the calculated dipole, takes out the repulsion of the hole's periodic images. Charges are Bader's, from critic2, and count the hole's own. They're only a rough guide to a shift, since a hole makes its atom's basin swell, and the border between two atoms of one element moves easily. So a species' gain of Bader electrons overstates what the hole draws from the slab, most of all where its atom is bonded to the surface. A bond here is a distance within about 0.4 Å of the sum of two covalent radii.", "scale": "The calculation gives only differences, so each functional is made to match one measured line of each element, which no shift depends on: C 1s at 290.84 eV in CH4 gas (as given by Wang and Chong, 2025); Cu 2p3/2 at 932.7 eV from the Fermi level in copper (as given by the X-Ray Data Booklet).", "known_errors": "Our lab check was on faces of metals, clean and with atoms or small molecules. r²SCAN missed 19 measured shifts of the substrate's own top atoms by 0.07 eV on average, or 20% of their mean size (RPBE by 0.06 eV and PBEsol by 0.06 eV), and by 0.1 at most, and had the right sign in 15 of the 15 of 0.2 eV or more. It missed 34 binding energies by 0.20 eV on average, or 0.05% (RPBE by 0.26 eV and PBEsol by 0.27 eV), and by 0.7 at most. In a change of those from one species or surface to another it missed by 0.29 eV, or 23% of the changes' mean size. That met our own marks. It had no case like this one, with such a species on this sort of substrate, so these values' errors may be larger. On the molecules by which we chose the PAW files, r²SCAN's shifts differed on average from those of all-electron PySCF, whose whole core relaxes, by 0.05 eV for C (1%; 10 molecules; 0.03 eV in the final-state part alone) and 0.09 eV for Cu (16%; 3 molecules; 0.10 eV in the final-state part alone). In tests on Al, Cu or Ru, a line moved by 0.02 eV on average and 0.07 at most with the holes twice as far apart, at the same coverage (6 holes, in PBEsol); by 0.01 eV on average and 0.02 at most with a finer k-mesh (6 holes, in PBEsol); by 0.04 eV on average and 0.14 at most with a cutoff of 600 eV and exact projectors (6 holes, in r²SCAN). At the top of a tall species the holes' distance moved one by 0.11 eV. No thicker slab of a metal was tested. No shift of a surface species from a free molecule was checked against measurements, and such a one also has the error of the face's vacuum level. The lines are for this coverage, and include the field of the species in the other cells. In three PBEsol tests outside metals, a quarter of the coverage moved a line by 0.14 to 0.37 eV, or 14 to 27% of the species' change to the vacuum level. A line also depends on its structure: bonds 0.02 Å shorter moved one molecule's Hf 4f by 0.22 eV.", "not_calculated": "La's line, which charge transfer splits in two.", "substrate": {"about": "Its own lines are of a hole in a supercell of 64 atoms of the bulk crystal, at the slab's calculated lattice. The scales' crystals have lattices of their own, so even a pure metal's line can differ a little from the one that sets its scale.", "binding_energy_eV": {"Cu 2p3/2": {"r²SCAN": 932.8, "RPBE": 932.81, "PBEsol": 932.81}}, "clean_face's_work_function_eV": {"r²SCAN": 4.85, "RPBE": 4.61, "PBEsol": 4.92}, "work_function_with_the_species_in_r²SCAN_eV": 4.43}, "lines": [{"line": "C 1s", "atom": "C1", "which_is": "C in LaCp3, bonded to H, 2 C and La", "atoms_like_it_with_itself": 15, "bond_lengths_ang": {"H": [1.08], "C": [1.4, 1.42], "La": [2.94]}, "height_over_the_clean_face's_outermost_heavy_atom_ang": 3.3, "binding_energy_eV": {"r²SCAN": 283.48, "RPBE": 283.5, "PBEsol": 283.52}, "shifts": [{"from": "free LaCp3's C bonded to H, 2 C and La", "eV": {"r²SCAN": -1.29, "RPBE": -1.43, "PBEsol": -1.3}, "initial-state_part_in_r²SCAN_eV": 0.44, "final-state_part_in_r²SCAN_eV": -1.73}], "in_r²SCAN": {"bader_charge_without_and_with_the_hole_e": [-0.19, -1.28], "species'_gain_of_bader_electrons_with_the_hole": 0.45, "range_of_the_like_atoms'_initial-state_shifts_from_this_one_eV": [-0.02, 0.22], "correction_for_the_hole's_images_already_included_eV": -0.07}}, {"line": "Cu 2p3/2", "atom": "Cu2", "which_is": "surface Cu bonded to 9 Cu, and to La of the species", "atoms_like_it_with_itself": 1, "bond_lengths_ang": {"Cu": "2.47 to 2.52", "species La": [3.24]}, "height_over_the_clean_face's_outermost_heavy_atom_ang": 0.0, "binding_energy_eV": {"r²SCAN": 932.72, "RPBE": 932.72, "PBEsol": 932.7}, "shifts": [{"from": "the substrate's own line", "eV": {"r²SCAN": -0.09, "RPBE": -0.09, "PBEsol": -0.11}, "initial-state_part_in_r²SCAN_eV": -0.13, "final-state_part_in_r²SCAN_eV": 0.04}], "in_r²SCAN": {"bader_charge_without_and_with_the_hole_e": [-0.19, 0.28], "correction_for_the_hole's_images_already_included_eV": 0.0}}], "agreement_of_the_functionals": {"shifts_whose_sign_they_agree_on": 1, "shifts_whose_sign_they_disagree_on": 0, "other_shifts_within_0.1_eV_of_zero_in_one_or_more": 1, "their_mean_span": "0.08 eV, or 12% of the shifts' mean size"}, "clean_face's_top_atoms'_binding_energies_in_r²SCAN_eV": ["Cu bonded to 9 Cu, 0.0 Å deep: 932.48", "Cu bonded to 12 Cu, 2.0 Å deep: 932.77"], "structure": {"about": "In Å, with z along the outward normal. The atoms with lines are numbered, and the rest of the species and the slab's nearest atoms follow.", "cell_ang": [[10.07, 0.0, 0.0], [-5.035, 8.721, 0.0], [0.0, 0.0, 23.0]], "atoms": ["C1 0.00 0.00 0.00", "Cu2 2.55 1.42 -3.32", "La 2.56 1.44 -0.08", "C -0.13 2.22 0.57", "C 0.36 1.51 1.68", "C 0.43 0.14 1.33", "C -0.36 1.29 -0.46", "H -0.33 3.29 0.51", "H 0.61 1.93 2.64", "H 0.74 -0.66 1.98", "H -0.10 -0.93 -0.55", "H -0.90 1.51 -1.38", "C 4.77 0.26 1.31", "C 3.62 -0.47 1.69", "C 3.23 -1.28 0.60", "C 4.13 -1.03 -0.45", "C 5.08 -0.06 -0.02", "H 5.33 0.94 1.94", "H 3.15 -0.45 2.67", "H 2.41 -1.97 0.57", "H 4.19 -1.62 -1.37", "H 5.93 0.30 -0.58", "C 3.90 4.03 -0.48", "C 2.60 4.38 -0.04", "C 2.49 3.96 1.30", "C 3.70 3.33 1.67", "C 4.58 3.38 0.57", "H 4.38 4.38 -1.40", "H 1.85 4.93 -0.60", "H 1.63 4.10 1.93", "H 3.92 2.92 2.64", "H 5.60 3.02 0.53", "Cu 3.80 3.58 -3.24", "Cu 0.05 1.43 -3.24", "Cu 3.79 -0.75 -3.24", "Cu 1.30 2.14 -5.32", "Cu 3.82 2.15 -5.32", "Cu 2.56 -0.05 -5.32", "Cu -5.00 5.79 -3.32", "Cu 5.07 1.42 -3.28", "Cu -2.50 1.42 -3.32", "Cu 1.29 -0.76 -3.28", "Cu 1.29 3.60 -3.28", "Cu 0.04 5.77 -3.32", "Cu -3.73 3.60 -3.31", "Cu -1.23 3.62 -3.31", "Cu -2.50 5.77 -3.31", "Cu -2.49 -2.93 -3.32", "Cu -3.73 -0.76 -3.32", "Cu -1.23 -0.77 -3.32", "Cu -2.47 -4.41 -5.31", "Cu 0.05 -0.03 -5.31", "Cu -5.00 -0.04 -5.31"]}, "run_times": ["the ground state of a slab in VASP, in PBEsol and then RPBE and then r²SCAN (95 atoms): 3,734 s on 16 vCPUs (Intel Xeon).", "a core hole of a slab in VASP, in PBEsol and then RPBE and then r²SCAN, 2 runs (95 atoms): 2,760 to 4,057 s each on 16 vCPUs (AMD EPYC)."]}